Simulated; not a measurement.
{"reaction": "Zn(NMe2)(OH) → Zn(NMe2) + OH", "what": "Loss of OH from (dimethylamido)(hydroxo)zinc as a radical, in the gas", "ligands": {"NMe2": "dimethylamido", "OH": "hydroxo"}, "about": "Each species is calculated as one uncharged molecule in vacuum, in its lowest form found, whatever its form in a real solid, liquid or vapour. Molecules are chosen to fill series, and some have never been made.", "series": ["Loss of X from Zn(NMe2)X as a radical, in the gas", "Loss of OH from Zn(OH)Z as a radical, in the gas"], "method": {"program": "The DFT code, in Gaussian basis sets, with all electrons and scalar relativity (X2C).", "structures": "Shapes, conformers and spins were searched with the learned potential OrbMol-v2. The lowest few of each spin were then relaxed in PBE0-D3(BJ), which also gave the harmonic vibrations. That used x2c-TZVPPall on C and H, and the energies' basis on other atoms.", "energies": "Single points on those structures, each with a search for lower electronic states, in x2c-TZVPPall (quadruple zeta from K on) with added diffuse functions, and with no counterpoise correction. Open shells are unrestricted, and so is a singlet where that lowers it. Each species has the spin that is lowest in ωB97M-V, which is the main method. ωB97M(2) is a double hybrid.", "CCSD(T)": "On restricted Hartree–Fock orbitals, in x2c-TZVPPall, plus MP2's change on going to x2c-QZVPPall with added diffuse functions. Hf to Hg instead have cc-pwCVTZ-PP and cc-pwCVQZ-PP, with core potentials. The valence is correlated, with any shells just under it, and the rest is frozen. It isn't extrapolated to a complete basis.", "thermal_terms": "An ideal gas at 1 bar, of rigid rotors with PBE0-D3(BJ)'s unscaled harmonic vibrations. The entropy of modes under about 100 cm⁻¹ is damped by Grimme's formula. Only one conformer counts, so entropies and free energies of floppy molecules are rough. All the methods share these terms, and the spin–orbit shift.", "charges_and_bond_orders": "Intrinsic charges and spin populations come from the DFT code's own form of intrinsic atomic orbitals, and bond orders are Wiberg–Mayer indices in similar orbitals.", "spin_orbit_coupling": "Only degenerate radicals' first-order lowering is counted, from their PBE0 orbitals, or for a free atom from the DFT code's built-in PBE atom."}, "check_against_measurements": "This reaction counts as unchecked, as the check had too few cases like it. On 36 measured main-group bond enthalpies (nearly all to H, halogens or alkyls, and none of them to Ga or In), ωB97M-V is off by a mean of 10 kJ/mol (3.1%), and passes the marks that were set beforehand.", "check_of_the_search": "Of 139 random reactions that were searched again, with 2.5 times the effort and other random starts, 0 of 263 species and 2 of 32 saddles came out over 4 kJ/mol lower. The largest fall in a barrier was 41 kJ/mol (13%). The reaction enthalpies moved by a mean of 0.1 kJ/mol (0.04%). That leaves out 1 whose repeat hadn't ended.", "products_less_reactants": {"enthalpy_at_298_K_kJ_per_mol": {"ωB97M-V": 418.6, "PBE0-D3(BJ)": 401.4, "r²SCAN-D4": 402.3, "ωB97M(2)": 424.7, "CCSD(T)": 429.1}, "agreement": "The 5 values agree on its sign. They span 28 kJ/mol, or 7% of ωB97M-V's.", "its_parts_kJ_per_mol": {"ωB97M-V electronic energy": 430.4, "spin–orbit shift": -0.8, "PBE0-D3(BJ) zero-point energy": -14.4, "heating to 298 K": 3.4}, "PBE0-D3(BJ)_entropy_at_298_K_J_per_mol_K": 146, "ωB97M-V_Gibbs_energy_at_1_bar_kJ_per_mol": {"298 K": 375, "500 K": 344, "700 K": 313}, "D3(BJ)_dispersion's_part_of_PBE0's_value_kJ_per_mol": 2.5}, "the_broken_bond_in_PBE0-D3(BJ)": {"ligand": "OH", "distances_Å": {"Zn–O": 1.759}, "bond_order": 0.49, "relaxed_force_constant_N_per_m": 369, "ligand's_intrinsic_charge_e": -0.72, "ligand's_Bader_charge_e": -0.62, "electronic_energy_to_part_the_unrelaxed_fragments_kJ_per_mol": 419, "their_relaxation_afterwards_kJ_per_mol": {"the rest": -7, "the ligand": 0}}, "ceilings_on_the_rate": {"method": "A rough ceiling, as no path was searched: the equilibrium constant, times the rate at which the two products would rejoin if every collision of hard spheres 5 Å across did so, and at most kT/h. A barrier to rejoining, a change of spin or the need to line up makes the real rate lower, perhaps by powers of ten. It's the forward rate alone, in the high-pressure limit, so a small molecule at a reactor's pressure can be far slower, and a surface far faster. The rates aren't checked against measurements, and an error of 10 kJ/mol changes one 8-fold at 300 °C. The methods share their entropies, whose error can be tenfold too, and isn't in the spread.", "200 °C": {"log10_of_the_rate_per_s": {"ωB97M-V": -28.5, "PBE0-D3(BJ)": -26.6, "r²SCAN-D4": -26.6, "ωB97M(2)": -29.1, "CCSD(T)": -29.6}, "spread_across_methods_in_powers_of_ten": 3.1, "in_ωB97M-V": {"set_by": "the products' parting", "ΔH_kJ_per_mol": 418, "log10_of_the_prefactor_of_exp(−ΔH/RT)_per_s": 17.7}}, "300 °C": {"log10_of_the_rate_per_s": {"ωB97M-V": -20.4, "PBE0-D3(BJ)": -18.8, "r²SCAN-D4": -18.9, "ωB97M(2)": -20.9, "CCSD(T)": -21.3}, "spread_across_methods_in_powers_of_ten": 2.5, "in_ωB97M-V": {"set_by": "the products' parting", "ΔH_kJ_per_mol": 418, "log10_of_the_prefactor_of_exp(−ΔH/RT)_per_s": 17.7}}, "400 °C": {"log10_of_the_rate_per_s": {"ωB97M-V": -14.7, "PBE0-D3(BJ)": -13.4, "r²SCAN-D4": -13.4, "ωB97M(2)": -15.2, "CCSD(T)": -15.5}, "spread_across_methods_in_powers_of_ten": 2.1, "in_ωB97M-V": {"set_by": "the products' parting", "ΔH_kJ_per_mol": 417, "log10_of_the_prefactor_of_exp(−ΔH/RT)_per_s": 17.7}}}, "species": [{"species": "Zn(NMe2)(OH)", "name": "(dimethylamido)(hydroxo)zinc", "formula": "C2H7NOZn", "spin": "singlet", "starts_relaxed": {"by the learned potential": 32, "by DFT, until clearly higher": 1}, "in_PBE0-D3(BJ)": {"bonds_to_the_centre": [{"ligand": "NMe2", "count": 1, "distances_Å": {"Zn–N": 1.787}, "bond_order": 0.55, "relaxed_force_constant_N_per_m": 333, "ligand's_intrinsic_charge_e": -0.66}, {"ligand": "OH", "count": 1, "distances_Å": {"Zn–O": 1.759}, "bond_order": 0.49, "relaxed_force_constant_N_per_m": 369, "ligand's_intrinsic_charge_e": -0.72}], "angles_degrees": {"N–Zn–O": [174]}, "centre's_charge_e": {"intrinsic": 1.38, "Bader": 1.14}, "dipole_moment_D": 1.69, "highest_filled_level_eV": -5.89, "orbital_gap_eV": 5.07, "zero_point_energy_kJ_per_mol": 247.7, "entropy_at_298_K_J_per_mol_K": 364, "strongest_harmonic_infrared_bands_[cm⁻¹,km/mol]": [[178, 84], [720, 105], [1022, 89], [2956, 242], [2983, 126]], "atoms_Å": "Zn 0.000 0.000 0.000; C -1.927 -1.881 0.907; N -0.732 -1.128 1.176; C -0.077 -1.545 2.387; H -2.416 -1.542 -0.008; H -2.657 -1.776 1.724; H -1.727 -2.958 0.794; H 0.226 -2.604 2.355; H 0.821 -0.954 2.579; H -0.737 -1.428 3.259; O 0.632 1.237 -1.080; H 1.235 0.914 -1.749"}}, {"species": "Zn(NMe2)", "name": "(dimethylamido)zinc", "formula": "C2H6NZn", "spin": "doublet", "⟨S²⟩_in_ωB97M-V": 0.757, "starts_relaxed": {"by the learned potential": 16, "by DFT, until clearly higher": 1}, "in_PBE0-D3(BJ)": {"bonds_to_the_centre": [{"ligand": "NMe2", "count": 1, "distances_Å": {"Zn–N": 1.901}, "bond_order": 0.55, "relaxed_force_constant_N_per_m": 124, "ligand's_intrinsic_charge_e": -0.63}], "centre's_charge_e": {"intrinsic": 0.63, "Bader": 0.44}, "centre's_intrinsic_spin_population": 0.62, "dipole_moment_D": 0.4, "highest_filled_level_eV": -5.56, "orbital_gap_eV": 2.89, "zero_point_energy_kJ_per_mol": 210.8, "entropy_at_298_K_J_per_mol_K": 327, "strongest_harmonic_infrared_bands_[cm⁻¹,km/mol]": [[1134, 40], [1213, 32], [2951, 270], [2992, 95], [3089, 51]], "atoms_Å": "Zn 0.000 0.000 0.000; C -0.629 2.073 -1.880; N -0.635 1.727 -0.480; C -1.836 2.188 0.172; H -1.502 1.699 -2.439; H -0.629 3.167 -1.989; H 0.272 1.698 -2.372; H -1.877 3.286 0.138; H -1.845 1.897 1.226; H -2.767 1.821 -0.289"}}, {"species": "OH", "name": "hydroxyl radical", "formula": "HO", "smiles": "[OH]", "spin": "doublet", "⟨S²⟩_in_ωB97M-V": 0.753}], "run_times": ["search over shapes, conformers and spins, with the learned potential OrbMol-v2, 3 runs (2 to 12 atoms): 14 to 38 s each on 4 vCPUs (AMD EPYC, Intel Xeon).", "PBE0-D3(BJ) relaxations and vibrations, in the DFT code, 3 runs (2 to 12 atoms): 5 to 153 s each on 4 vCPUs (AMD EPYC).", "single points in four functionals, with PBE0's charges and bond orders, in the DFT code, 3 runs (2 to 12 atoms): 8 to 119 s each on 4 vCPUs (AMD EPYC).", "CCSD(T) in a triple-zeta basis, and MP2 in a quadruple-zeta one, in the DFT code (12 atoms): 64 s on 16 vCPUs (AMD EPYC).", "CCSD(T) in a triple-zeta basis, and MP2 in a quadruple-zeta one, in the DFT code (10 atoms): 330 s on 8 vCPUs (AMD EPYC).", "CCSD(T) in a triple-zeta basis, and MP2 in a quadruple-zeta one, in the DFT code (2 atoms): 3 s on 4 vCPUs (AMD EPYC).", "PBE0-D3(BJ) single points of the two unrelaxed fragments, in the DFT code (10 atoms): 8 s on 4 vCPUs (AMD EPYC)."]}